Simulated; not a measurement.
{"formula": "BaSnS3", "space_group": "Pnma", "property": "point defect", "of": {"defect": "Sn on S's site", "site": ["S", "4c", 0.4719, 0.25, 0.1011]}, "method": {"name": "HSE06 supercell at one k-point, with the atoms held where r²SCAN+rVV10 left them after a search in PBEsol, and corrected for its size", "program": "VASP 6.6.1, with our DFT code for the band gap and the permittivities, and pydefect 0.10.1 for the correction"}, "notes": ["Charges from +4 to −2 were calculated, in a supercell of 80 atoms whose images lie 11.6 Å apart. There, at one mean-value k-point, away from Γ, VASP relaxed 26 defect structures with PBEsol, and then, with r²SCAN+rVV10, the best at each charge that the defect held. A relaxation stops, often at its first step in the second functional, once it is predicted to gain under 4 meV more in the first or 8 meV in the second, and that gain is counted. One that runs out of steps may have up to 50 meV left. The size correction (after Kumagai and Oba) uses a static permittivity of 12 to 20 by axis. Of three sites it is on the one that is lowest at a charge of −2, by 0.60 and 1.30 eV in PBEsol. Its other charges were started only there, and on another site its levels may differ.", "The remaining notes are on the crystal's structure and ground state.", "The gap in r²SCAN+rVV10 is typically 20 to 30% too narrow, by our tests."], "caution": "Some of these results are doubtful; see the notes after them.", "values": {"host_band_gap_eV": 1.69, "stable_charges": [4, 2, 0, -2], "further_charges_may_be_stable": true, "transition_levels": [{"charges": "+4/+2", "above_valence_band_eV": 0.65, "below_conduction_band_eV": 1.04}, {"charges": "+2/0", "above_valence_band_eV": 1.11, "below_conduction_band_eV": 0.58}, {"charges": "0/-2", "above_valence_band_eV": 1.62, "below_conduction_band_eV": 0.07}]}, "structure": {"cell": {"a": 8.533, "b": 3.933, "c": 14.56}, "sites": [["Ba", "4c", 0.0775, 0.25, 0.174], ["Sn", "4c", 0.3322, 0.25, 0.9427], ["S", "4c", 0.21, 0.25, 0.7903], ["S", "4c", 0.3387, 0.25, 0.5025], ["S", "4c", 0.4719, 0.25, 0.1011]], "relaxed_in": "r²SCAN+rVV10", "starting_structure": "a calculated one from the Materials Project"}, "ground_state": {"method": "r²SCAN+rVV10", "program": "our DFT code", "energy_above_hull_meV_per_atom": 0, "magnetic_order": "none"}, "notes_on_the_results": {"notes": ["VASP then ran HSE06 on eight of the defect's structures and on the perfect cell, with the atoms held. Those are the states that were stable in r²SCAN or might become so, and the hybrid hasn't tested any other charge. The valence-band top is the perfect cell's highest level, moved by r²SCAN's step from its k-point to the true top, and the gap of 1.7 eV is HSE06's by our DFT code. These values leave out spin–orbit coupling, which hardly changes the ground state's gap.", "As the Fermi level rises through the gap, the defect's charge goes from +4 to +2, then 0, then −2. (+4/+2) lies 0.65 eV above the valence-band top and 1.04 eV below the conduction-band bottom. It takes more than one electron at once (negative U), and there the charge +3 lies 0.15 eV higher. (+2/0) lies 1.11 eV above the valence-band top and 0.58 eV below the conduction-band bottom. It takes more than one electron at once, but there the charge +1 lies 0.03 eV higher, so near that a negative U isn't shown. (0/−2) lies 1.62 eV above the valence-band top and 0.07 eV below the conduction-band bottom. It takes more than one electron at once, but there the charge −1 lies 0.02 eV higher, so near that a negative U isn't shown.", "Counting from the valence-band top, the study from r²SCAN+rVV10's energies, in the same gap, has (+4/+2) at 0.65 eV; (+2/+1) at 0.94 eV; (+1/0) unsettled at 1.21 eV; (0/−1) at 1.48 eV; (−1/−2) at 1.63 eV. That study's energy at a charge of +1 isn't plain r²SCAN's, whose self-interaction tends to spread a carrier. The trapped electron's energy is taken from its orbital, as calculated in the same structure without that carrier. Not all of that study's levels are settled.", "At a charge of −2, it has 1 S at 2.62 Å, 2 Sn at 2.77 Å and 1 Ba at 3.37 Å, where S had 3 Sn at 2.60 to 2.66 Å and 2 Ba at 3.40 to 3.53 Å (of which 1 Ba is now 3.74 Å away and 1 Sn is now 3.36 Å away), and lies 0.8 Å off the site. At a charge of 0, it has 2 S at 2.51 to 2.67 Å, 2 Sn at 2.67 to 2.76 Å and 1 Ba at 3.72 Å, where S had 3 Sn at 2.60 to 2.66 Å and 2 Ba at 3.40 to 3.53 Å (of which 1 Ba is now 4.49 Å away and 1 Sn is now 3.50 Å away), and lies 1.4 Å off the site, and one Sn atom has moved 0.9 Å off its site. At a charge of +2, it has 2 S at 2.47 to 2.75 Å, 2 Sn at 2.72 to 2.83 Å and 1 Ba at 3.55 Å, where S had 3 Sn at 2.60 to 2.66 Å and 2 Ba at 3.40 to 3.53 Å (of which 1 Ba is now 4.23 Å away and 1 Sn is now 4.06 Å away), and lies 1.3 Å off the site. At a charge of +4, it has 3 S at 2.49 to 2.61 Å and 1 Ba at 3.53 Å, where S had 3 Sn at 2.60 to 2.66 Å and 2 Ba at 3.40 to 3.53 Å (of which 1 Ba is now 3.61 Å away and 3 Sn are now 3.06 to 4.43 Å away), and lies 1.5 Å off the site.", "With self-interaction taken out, the study in r²SCAN traps an electron 0.75 eV from the conduction-band bottom, at a charge of +1. Methods can differ by half an eV or more on such a carrier, even on one structure.", "That near the conduction-band bottom, and at so high a charge, (0/−2) may not lie in the gap at all, given the error of the correction for the cell's size.", "No charge more positive than +4 was calculated, though it may reach one, so a level may be missing. Only the nearest neighbours are listed, so longer bonds may be left out."], "on_the_method": {"known_error": "This sort of defect wasn't checked systematically, but donors' levels deeper than 0.1 eV were 0.3 eV from measured ones on average, and anion vacancies' 0.5 eV."}}, "run_times": {"this_property": ["Our DFT code, r²SCAN single point, 2 runs (20 atoms): 16 s (20 k-points) and 21 s (84 k-points) on 4 vCPUs (AMD EPYC).", "Our DFT code, r²SCAN single point with band energies, 2 runs (20 atoms, 20 k-points): 7 s (bands at 25 k-points) and 12 s (bands at 46 k-points) on 16 vCPUs (AMD EPYC).", "Our DFT code, r²SCAN single point with band energies (20 atoms, 20 k-points, bands at 7 k-points): 9 s on 4 vCPUs (AMD EPYC).", "Our DFT code, HSE06 single point with band energies (20 atoms, 32 k-points, bands at 4 k-points): 2.7 min on 32 vCPUs (AMD EPYC).", "Our DFT code, r²SCAN single point with band energies (20 atoms, 42 k-points, bands at 4 k-points): 19 s on 4 vCPUs (AMD EPYC).", "Our DFT code, r²SCAN DFPT Γ-point phonons, permittivity and Born charges with their ground state (20 atoms, 48 k-points, further k-points of its own for the field's response): 87 s on 16 vCPUs (AMD EPYC).", "pydefect, finite-size charge corrections, 38 runs: 2 to 10 s each on 4 vCPUs, summing to 1.9 min.", "Its runs, timed or not, include those on the perfect crystal, and the semilocal search for the defect's structures."]}}